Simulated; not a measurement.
{"formula": "CsTl2UBr6", "space_group": "P2_1/c", "property": "orbital make-up of the electronic states", "method": {"name": "r²SCAN+U (U = 1 eV on uranium), with Löwdin's projections of the states", "program": "dft", "known_error": "We haven't tested it with a U on an f shell, and without a U another choice of orbitals often changes a share by 10 to 60% of itself, and typically moves a centre by 0.1 eV, or by 0.3 for an early metal's d and 0.7 for a metal's p."}, "notes": ["The DFT code projects the states on free atoms' orbitals, made orthogonal by Löwdin's method, and our own script averages over energy, so counts and shares are approximate.", "A shell's centre is the mean energy of the middle 80% of its filled states, over all its element's atoms, and its marks are the means around their 10% and 90% points. Its count includes its share of the bonds, so a formally empty shell has one too.", "Energies are from the valence-band top, and states are counted down to −12 eV, or −17 for Cs 5p, Tl 6s, Tl 6p, U 6d and Br 4p. A shell may have gaps between its marks, so its centre is a mean and needn't be a level. Weight in a distant band can pull a mark far out, and the centre too.", "The U lowers the filled states of the shell that it acts on and raises the empty ones, so these figures depend on its size.", "In reality the 5f states of U are much changed by spin–orbit coupling and by correlation, which are left out, so their figures are only a rough guide.", "The shares of the highest filled and the lowest empty state are means over any states that are degenerate with them. Those within 0.3 eV can differ, since a flatter band nearby can outweigh that state.", "The rest of the states lies in shells that aren't named, such as most elements' outer s, or in no orbital, as between the atoms. Most metals' empty p shells aren't projected on, so their neighbours' counts and shares take in part of that weight.", "The empty d shell of Cs isn't projected on, so the other atoms' shares take in part of that weight.", "The d shell of U is wide enough to take in part of the neighbours' states, so its weight in the filled states can be too high.", "These states are calculated without spin–orbit coupling, which would split Br 4p, Cs 5p and Tl 6p.", "The remaining notes are on the crystal's structure and ground state.", "The ground state's moments on uranium are the spins alone, without the orbital moments that spin–orbit coupling brings. The real moments on uranium, and their order, may be quite different, or they may vanish.", "In our tests on UO₂, CeO₂ and CeF₃, the gap in r²SCAN+U was about 1 to 3 eV too narrow (against the measured gaps in Chen and Kaltsoyannis, J. Phys. Chem. C 126, 11426, 2022; Lukens et al., Chemical Science, 2023; and Itoh et al., Journal of Luminescence, 2009).", "With spin–orbit coupling a gap in r²SCAN+U is usually too narrow, so it needn't be nearer the real one than the gap without.", "r²SCAN+U can choose the wrong magnetic order, or give one to a crystal that really has none."], "caution": "The crystal's structure or ground state is in some doubt; see the notes after the results.", "values": {"filled_shells": {"Cs 5p": {"electrons_per_atom": 6.0, "centre_eV": -8.95, "lower_mark_eV": -9.0, "upper_mark_eV": -8.9}, "Tl 6s": {"electrons_per_atom": 2.0, "centre_eV": -5.3, "lower_mark_eV": -6.2, "upper_mark_eV": -2.3}, "Tl 6p": {"electrons_per_atom": 0.7, "centre_eV": null, "lower_mark_eV": null, "upper_mark_eV": -2.9}, "U 6d": {"electrons_per_atom": 1.7, "centre_eV": null, "lower_mark_eV": null, "upper_mark_eV": -3.1}, "U 5f": {"electrons_per_atom": 3.2, "centre_eV": -0.09, "lower_mark_eV": -1.8, "upper_mark_eV": 0.0}, "Br 4p": {"electrons_per_atom": 5.4, "centre_eV": -3.27, "lower_mark_eV": -4.3, "upper_mark_eV": -2.5}}, "shares_within_0.3_eV_of_the_valence_band_top_percent": {"U 5f": 95, "Br 4p": 4}, "shares_within_0.3_eV_of_the_conduction_band_bottom_percent": {"Tl 6p": 64, "U 5f": 10, "U 6d": 10, "Br 4p": 4, "the rest": 11}, "shares_of_the_highest_filled_state_percent": {"U 5f": 92, "Br 4p": 7, "Tl 6s": 1}, "shares_of_the_lowest_empty_state_percent": {"Tl 6p": 64, "U 6d": 22, "U 5f": 4, "Br 4p": 2, "Tl 6s": 1, "the rest": 8}, "other_spins_edge_below_the_valence_band_top_eV": 1.93, "other_spins_edge_above_the_conduction_band_bottom_eV": 0.06, "top_and_bottom_have_opposite_spins": false}, "structure": {"cell": {"a": 7.853, "b": 9.182, "c": 13.383, "beta": 121.4}, "sites": [["Cs", "2a", 0, 0, 0], ["Tl", "4e", 0.1999, 0.0619, 0.7223], ["U", "2d", 0.5, 0, 0.5], ["Br", "4e", 0.1499, 0.1535, 0.4683], ["Br", "4e", 0.2346, 0.7495, 0.8836], ["Br", "4e", 0.4331, 0.1105, 0.2771]], "relaxed_in": "r²SCAN+U (U = 1 eV on uranium)", "starting_structure": "a calculated one from the Alexandria database"}, "ground_state": {"method": "r²SCAN+U", "program": "dft", "energy_above_hull_meV_per_atom": 30, "magnetic_order": "ferromagnetic", "kind_of_order_is_decided_in_this_method": false}, "notes_on_the_results": {"notes": ["Part of Tl 6p lies far down, among the s bands, which pull its lower mark down to −15.4 eV, and can pull its centre too, which comes out at −5.13 eV, so neither is given as a value.", "Part of U 6d lies far down, among the s bands, which pull its lower mark down to −15.5 eV, and can pull its centre too, which comes out at −5.38 eV, so neither is given as a value.", "The highest energy at which Cs 5p holds most of the states is −8.91 eV, and the next band begins 2.60 eV above that.", "The remaining notes are on the crystal's structure and ground state.", "The magnetic order is undecided, since the lowest states are too close to rank with confidence. The spins lie 7.9 Å or more apart and hardly couple, so they would be paramagnetic at all but the lowest temperatures.", "The electrons with a U may settle in several states, and this is the lowest that a search found in this cell."]}, "run_times": {"this_property": ["r²SCAN+U single point with density of states (20 atoms, 36 k-points, 210-point k-mesh for the density of states, spin-polarised): 4.8 min on 16 vCPUs (Intel Xeon)."]}}